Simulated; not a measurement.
{"formula": "Pb2GeSbS5", "space_group": "Cmc2_1", "property": "electric field gradients and quadrupole couplings", "method": {"name": "r²SCAN+rVV10", "program": "dft", "known_error": "In our tests on 74 crystals, 83 quadrupole couplings of various elements lay typically 10% from the measured ones, and within 25% four times in five, though small ones can be far off."}, "notes": ["The gradients are for atoms at rest. Vzz is the tensor's principal value of largest size. A coupling is the size of eQVzz/h, for the isotope's tabulated quadrupole moment Q (Stone, IAEA, INDC(NDS)-0833, 2021). A site's number counts its element's sites in the structure's order.", "Spin–orbit coupling is left out, which can move the gradients at and beside Pb and Sb. In our tests it moved some heavy elements' by next to nothing, and Bi's in Bi₂Se₃ by over half.", "We haven't compared a gradient at Pb1 and Pb2 with measurement, so the known error doesn't cover it."], "caution": "Some of these results are doubtful; see the notes after them.", "structure": {"cell": {"a": 4.21, "b": 17.281, "c": 11.866}, "sites": [["Pb", "4a", 0, 0.1165, 0], ["Pb", "4a", 0, 0.1216, 0.3548], ["Ge", "4a", 0, 0.455, 0.0899], ["Sb", "4a", 0, 0.2043, 0.704], ["S", "4a", 0, 0.0175, 0.665], ["S", "4a", 0, 0.2868, 0.3435], ["S", "4a", 0, 0.3279, 0.0323], ["S", "4a", 0, 0.3457, 0.6793], ["S", "4a", 0, 0.4862, 0.4204]], "relaxed_in": "r²SCAN+rVV10", "starting_structure": "a calculated one from the Alexandria database"}, "values": {"sites": {"Pb1": {"Vzz_1e21_V_per_m2": 10.3, "asymmetry": 0.12}, "Pb2": {"Vzz_1e21_V_per_m2": -11.5, "asymmetry": 0.11}, "Ge": {"Vzz_1e21_V_per_m2": -5.36, "asymmetry": 0.24, "isotope": "73Ge", "quadrupole_coupling_size_MHz": 25.4, "highest_NQR_line_MHz": 4.21}, "Sb": {"Vzz_1e21_V_per_m2": -15.1, "asymmetry": 0.56, "Vzz_axis": "at 15° to its shortest bond (to S)", "isotope": "121Sb", "quadrupole_coupling_size_MHz": 199, "highest_NQR_line_MHz": 56.6}, "S1": {"Vzz_1e21_V_per_m2": 15.5, "asymmetry": 0.16, "isotope": "33S", "quadrupole_coupling_size_MHz": 26.1, "highest_NQR_line_MHz": 13.1}, "S2": {"Vzz_1e21_V_per_m2": 8.09, "asymmetry": 0.63, "isotope": "33S", "quadrupole_coupling_size_MHz": 13.6, "highest_NQR_line_MHz": 7.22}, "S3": {"Vzz_1e21_V_per_m2": 6.57, "asymmetry": 0.07, "isotope": "33S", "quadrupole_coupling_size_MHz": 11.0, "highest_NQR_line_MHz": 5.52}, "S4": {"Vzz_1e21_V_per_m2": 8.12, "asymmetry": 0.05, "isotope": "33S", "quadrupole_coupling_size_MHz": 13.6, "highest_NQR_line_MHz": 6.82}, "S5": {"Vzz_1e21_V_per_m2": 7.03, "asymmetry": 0.13, "isotope": "33S", "quadrupole_coupling_size_MHz": 11.8, "highest_NQR_line_MHz": 5.92}}}, "ground_state": {"method": "r²SCAN+rVV10", "program": "dft", "energy_above_hull_meV_per_atom": 58, "magnetic_order": "none"}, "notes_on_the_results": {"notes": ["At Sb, a coarser mesh of k-points changes the gradient by 5%.", "By Löwdin's projections, Sb's p orbital along the axis of Vzz holds 0.83 electrons, and the two across it 0.77 each on average. These counts move charge from anions to cations, so they compare only between sites with like neighbours, and to about 0.03 electron. In our tests an imbalance of under 0.2 electron followed the gradient poorly.", "At Pb1, Pb2, Ge, S1, S2, S3, S4 and S5, a coarser mesh of k-points may change the gradient by up to a quarter, or by 0.04 × 10²¹ V/m² where it is small."]}, "run_times": {"this_property": ["r²SCAN+rVV10 single point with electric field gradients, 2 runs (18 atoms): 47 s (240 k-points) and 67 s (450 k-points) on 16 vCPUs (Intel Xeon).", "r²SCAN+rVV10 single point (18 atoms, 240 k-points): 48 s on 16 vCPUs (Intel Xeon).", "Together these used 43 vCPU-minutes."]}}